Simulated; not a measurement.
{"formula": "Ag6Au2Ga", "space_group": "C2/m", "property": "electric field gradients and quadrupole couplings", "method": {"name": "r²SCAN", "program": "our DFT code", "known_error": "These runs use's own PAW data, which differ from the ground state's."}, "notes": ["The gradients are for atoms at rest. Vzz is the tensor's principal value of largest size. A coupling is the size of eQVzz/h, for the isotope's tabulated quadrupole moment Q (Stone, IAEA, INDC(NDS)-0833, 2021). A site's number counts its element's sites in the structure's order.", "Spin–orbit coupling is left out, which can move the gradients at and beside Au. In our tests it moved some heavy elements' by next to nothing, and Bi's in Bi₂Se₃ by over half."], "caution": "Some of these results are doubtful; see the notes after them.", "values": {"sites": {"Ag1": {"Vzz_1e21_V_per_m2": 0.61, "asymmetry": 0.33}, "Ag2": {"Vzz_1e21_V_per_m2": -1.66, "asymmetry": 0.55}, "Au": {"Vzz_1e21_V_per_m2": -2.81, "asymmetry": 0.12, "Vzz_axis": "along c", "isotope": "197Au", "quadrupole_coupling_size_MHz": 37.2, "highest_NQR_line_MHz": 18.7}, "Ga": {"Vzz_1e21_V_per_m2": 3.98, "asymmetry": 1.0, "isotope": "69Ga", "quadrupole_coupling_size_MHz": 16.4, "highest_NQR_line_MHz": 9.49}}}, "structure": {"cell": {"a": 7.403, "b": 14.31, "c": 2.991, "beta": 99.93}, "sites": [["Ag", "4i", 0.3317, 0, 0.1761], ["Ag", "8j", 0.1615, 0.3303, 0.3175], ["Au", "4g", 0, 0.1528, 0], ["Ga", "2c", 0, 0, 0.5]], "relaxed_in": "r²SCAN", "starting_structure": "a calculated one from the Alexandria database"}, "ground_state": {"method": "r²SCAN", "program": "our DFT code", "energy_above_hull_meV_per_atom": 61, "magnetic_order": "none"}, "repeats": [{"of": "a calculation of field gradients", "report": ["Electric field gradients at Au, by VASP in r²SCAN, for the crystal at rest. Vzz is the tensor's principal value of largest size, in 10²¹ V/m², and η its asymmetry. C_Q is the size of eQVzz/h, for ¹⁹⁷Au, which has spin 3/2 and Q = +547 mb. Every atom is held where it was in our DFT code's calculation of the field gradients.", "Au: Vzz = −2.67 along c and η = 0.86, so ¹⁹⁷Au has C_Q = 35.3 MHz and its NQR line at 19.7 MHz. A coarser mesh of k-points changes it by 21%.", "Vzz at other sites: Ag1 +0.58, Ag2 −1.56, Ga +3.60 (with η = 0.99, so of unsure sign).", "Spin–orbit coupling is left out, which can move the gradients at and beside Au.", "The number of sites follows from the structure, which the repeat holds, so it isn't checked.", "In our repeats of about 150 crystals, VASP's gradients of over 10²¹ V/m² at Os to Hg differed in size from those of our DFT code by a median 19%, and were the larger four times in five."]}], "notes_on_the_results": {"notes": ["At Au, a coarser mesh of k-points changes the gradient by 25%.", "By Löwdin's projections in our DFT code, Au's d orbitals hold 9.73 electrons, and dxy + dx²−y² − (dxz + dyz)/2 − dz² is +0.01, with z along the axis of Vzz. These counts move charge from anions to cations, so they compare only between sites with like neighbours, and to about 0.03 electron. A positive imbalance makes Vzz more positive, but uneven p orbitals, which aren't counted, often outweigh it.", "The gradient at Au is less sure than the known error says. Those of linear gold(I) were 11 to 38% too small, and those of square-planar gold(III) up to 1.9 mm/s off, most of all where the measured one is near zero.", "At Ag1, Ag2 and Ga, a coarser mesh of k-points may change the gradient by up to a quarter, or by 0.04 × 10²¹ V/m² where it is small.", "Where the asymmetry is near 1, Vzz's sign and axis say little.", "The remaining notes are on the crystal's structure and ground state.", "The crystal's relaxation moved far from the starting structure."]}, "run_times": {"this_property": ["Our DFT code, r²SCAN single point with electric field gradients (9 atoms, 2,816 k-points): 72 s on 16 vCPUs (Intel Xeon).", "Our DFT code, r²SCAN single point with electric field gradients on a coarser k-mesh as a check (9 atoms, 1,320 k-points): 42 s on 16 vCPUs (Intel Xeon).", "Our DFT code, r²SCAN single point (9 atoms, 648 k-points): 26 s on 16 vCPUs (Intel Xeon).", "Together these used 37 vCPU-minutes."]}}